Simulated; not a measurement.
{"formula": "SrMnO2Br", "space_group": "Cmcm", "property": "effective masses", "method": {"name": "r²SCAN+U without spin–orbit coupling or phonons, as the bare bands' conductivity masses, averaged over each edge's carriers at 300 K", "program": "The DFT code and BoltzTraP2 26.3.1"}, "notes": ["A carrier's mass is the harmonic mean over directions.", "The distance to the next band is the least at one k-point, among the states within 0.1 eV of the edge.", "The moments are held in their order, which a real crystal may have lost at 300 K. Another order, even of nearly the same energy, can halve or double a heavy mass.", "Values are capped at 50 mₑ. A heavier mass is only rough, and the interpolation's noise can make it far too light.", "These masses can depend strongly on the U, and with the same U two codes differed by a quarter in one of our tests. Real carriers in such a crystal may hop as small polarons, which are left out.", "The remaining notes are on the crystal's structure and ground state.", "In our tests on oxides, the gap in r²SCAN with a U missed measured ones by 0.5 eV on average, and was about as often too wide as too narrow.", "r²SCAN+U can choose the wrong magnetic order, or give one to a crystal that really has none."], "caution": "Some of these results are doubtful; see the notes after them.", "values": {"electron_mass_mₑ": 2.6, "electron_masses_by_direction_mₑ": {"along c": 0.89, "along a": 32, "along b": "over 50"}, "electron_density_of_states_mass_mₑ": 10, "effective_density_of_conduction_states_at_300_K_per_cm3": 8.2e+20, "distance_to_the_next_conduction_band_of_its_spin_eV": 0.0, "hole_mass_mₑ": 6.1, "hole_masses_by_direction_mₑ": {"along c": 2.5, "along b": 22, "along a": 23}, "hole_density_of_states_mass_mₑ": 12, "effective_density_of_valence_states_at_300_K_per_cm3": 1e+21, "distance_to_the_next_valence_band_of_its_spin_eV": 0.0}, "structure": {"cell": {"a": 5.764, "b": 12.438, "c": 5.478}, "sites": [["Sr", "4c", 0, 0.1136, 0.25], ["Mn", "4c", 0, 0.4921, 0.25], ["O", "8e", 0.2755, 0, 0], ["Br", "4c", 0, 0.7432, 0.25]], "relaxed_in": "r²SCAN+U (U = 1.7 eV on Mn)", "starting_structure": "a calculated one from the Alexandria database"}, "ground_state": {"method": "r²SCAN+U", "program": "dft", "energy_above_hull_meV_per_atom": 0, "magnetic_order": "antiferromagnetic"}, "notes_on_the_results": {"notes": ["Electrons: 0.89 mₑ along c, 31.5 along a and 130 along b, with a harmonic mean of 2.58. Their density-of-states mass, with all bands and valleys, is 10.2 mₑ. Two bands of one spin meet at the edge, to within 5 meV.", "The magnetic cell is twice as large as the crystal's primitive cell. That folds the bands, so the next band can be the same one, brought from another wavevector."], "on_the_method": {"known_error": "We have no test on magnets or on bands as narrow as its holes', whose masses depend strongly on the functional and the U, and whose real carriers often hop as small polarons."}}, "run_times": {"this_property": ["r²SCAN+U single point with band energies, 7 runs (20 atoms, 120 k-points, spin-polarised): from 16 s (bands at 2 k-points) to 64 s (bands at 320 k-points) on 16 vCPUs (AMD EPYC), summing to 5.1 min.", "BoltzTraP2, band interpolation and Boltzmann transport (20 atoms, 24 bands, 794 irreducible k-points): 30 s on 4 vCPUs (Intel Xeon).", "Together these used 84 vCPU-minutes."]}}